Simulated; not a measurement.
{"formula": "KCuThS3", "space_group": "Cmcm", "property": "elastic stiffness", "method": {"name": "r²SCAN, from the stresses under strains of about 1% with the atoms relaxed, at 0 K", "program": "dft", "known_error": "In our tests of r²SCAN on semiconductors and insulators without moments, the bulk modulus was typically 6% from the measured one (167 crystals), and the shear modulus 4%, mostly too high (57)."}, "notes": ["The constants are the independent ones, in Voigt's notation, with x along a and y in the plane of a and b.", "The first three moduli are a polycrystal's, as Hill's means of Reuss's and Voigt's bounds, and they give the sound speeds and the Debye temperature. The hydrostatic bulk modulus is a single crystal's, in the limit of zero pressure. The minimum conductivity is Cahill's estimate of what vibrations alone would carry in the same solid fully disordered, at high temperature, and isn't the crystal's.", "An elastically stable crystal can still have unstable vibrations.", "The values leave out spin–orbit coupling.", "The remaining notes are on the crystal's structure and ground state.", "r²SCAN puts Cu's and Ag's filled d levels too high, so such a compound's gap is typically 0.6 to 1.1 eV too narrow, and can close."], "caution": "Some of these results are doubtful; see the notes after them.", "values": {"bulk_modulus_GPa": 35.1, "shear_modulus_GPa": 17.3, "young_modulus_GPa": 44.7, "poisson_ratio": 0.29, "elastically_stable": true, "elastic_constants_GPa": {"C11": 102, "C12": 17.3, "C13": 16.8, "C22": 35.4, "C23": 17.0, "C33": 121, "C44": 3.3, "C55": 30.4, "C66": 18.2}, "density_g_per_cm3": 4.75, "hydrostatic_bulk_modulus_GPa": 30.2, "bulk_modulus_bounds_GPa": [30.2, 40.1], "shear_modulus_bounds_GPa": [10.5, 24.2], "universal_anisotropy_index": 6.9, "bulk_over_shear_modulus": 2.03, "young_moduli_along_x_y_z_GPa": [92.5, 30.8, 112], "linear_compressibilities_along_x_y_z_per_TPa": [5.11, 23.7, 4.21], "longitudinal_sound_speed_km_per_s": 3.5, "transverse_sound_speed_km_per_s": 1.91, "mean_sound_speed_km_per_s": 2.13, "debye_temperature_K": 217, "minimum_lattice_thermal_conductivity_W_per_m_K": 0.48}, "structure": {"cell": {"a": 4.085, "b": 13.931, "c": 10.594}, "sites": [["K", "4c", 0, 0.256, 0.25], ["Cu", "4c", 0, 0.5314, 0.25], ["Th", "4a", 0, 0, 0], ["S", "4c", 0, 0.936, 0.25], ["S", "8f", 0, 0.3747, 0.5701]], "relaxed_in": "r²SCAN", "starting_structure": "a measured one from the Crystallography Open Database"}, "ground_state": {"method": "r²SCAN", "program": "dft", "energy_above_hull_meV_per_atom": 0, "magnetic_order": "none"}, "notes_on_the_results": {"notes": ["The crystal is so anisotropic that its polycrystal's shear modulus, and what follows from that, is only a rough guide."]}, "run_times": {"this_property": ["r²SCAN relaxation in a fixed cell for the elastic constants, 7 runs (12 atoms, 80 k-points): from 9 s (1 step) to 31 s (4 steps) on 16 vCPUs, summing to 2.0 min."]}}